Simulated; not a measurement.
{"reaction": "[GaMe2(OAc)]2 → 2 GaMe2(OAc)", "what": "Splitting the dimer of (acetato)dimethylgallium, in the gas", "ligands": {"Me": "methyl", "OAc": "acetato"}, "about": "Each species is calculated as one uncharged molecule in vacuum, in its lowest form found, whatever its form in a real solid, liquid or vapour. Molecules are chosen to fill series, and some have never been made.", "series": ["Splitting the dimer of MMe2(OAc), in the gas", "Splitting the dimer of GaMe2Z, in the gas"], "method": {"program": "The DFT code, in Gaussian basis sets, with all electrons and scalar relativity (X2C).", "structures": "Shapes, conformers and spins were searched with the learned potential OrbMol-v2. The lowest few of each spin were then relaxed in PBE0-D3(BJ), which also gave the harmonic vibrations. That used x2c-TZVPPall on C and H, and the energies' basis on other atoms.", "energies": "Single points on those structures, each with a search for lower electronic states, in x2c-TZVPPall (quadruple zeta from K on) with added diffuse functions, and with no counterpoise correction. Open shells are unrestricted, and so is a singlet where that lowers it. Each species has the spin that is lowest in ωB97M-V, which is the main method. ωB97M(2) is a double hybrid.", "CCSD(T)": "On restricted Hartree–Fock orbitals, in x2c-TZVPPall, plus MP2's change on going to x2c-QZVPPall with added diffuse functions. Hf to Hg instead have cc-pwCVTZ-PP and cc-pwCVQZ-PP, with core potentials. The valence is correlated, with any shells just under it, and the rest is frozen. It isn't extrapolated to a complete basis.", "thermal_terms": "An ideal gas at 1 bar, of rigid rotors with PBE0-D3(BJ)'s unscaled harmonic vibrations. The entropy of modes under about 100 cm⁻¹ is damped by Grimme's formula. Only one conformer counts, so entropies and free energies of floppy molecules are rough. All the methods share these terms, and the spin–orbit shift.", "charges_and_bond_orders": "Intrinsic charges and spin populations come from the DFT code's own form of intrinsic atomic orbitals, and bond orders are Wiberg–Mayer indices in similar orbitals.", "spin_orbit_coupling": "Only degenerate radicals' first-order lowering is counted, from their PBE0 orbitals, or for a free atom from the DFT code's built-in PBE atom."}, "check_against_measurements": "This reaction counts as unchecked, as the check had too few cases like it. On 20 measured enthalpies of splitting dimers (halides of Li, Na, K, Al, Ga, In, Sn and Fe, and Al2Me6), ωB97M-V is off by a mean of 5 kJ/mol (3.1%), and passes the marks that were set beforehand.", "check_of_the_search": "Of 139 random reactions that were searched again, with 2.5 times the effort and other random starts, 0 of 263 species and 2 of 32 saddles came out over 4 kJ/mol lower. The largest fall in a barrier was 41 kJ/mol (13%). The reaction enthalpies moved by a mean of 0.1 kJ/mol (0.04%). That leaves out 1 whose repeat hadn't ended.", "products_less_reactants": {"enthalpy_at_298_K_kJ_per_mol": {"ωB97M-V": 80.9, "PBE0-D3(BJ)": 76.7, "r²SCAN-D4": 78.0, "ωB97M(2)": 75.1, "CCSD(T)": 79.0}, "agreement": "The 5 values agree on its sign. They span 6 kJ/mol, or 7% of ωB97M-V's.", "its_parts_kJ_per_mol": {"ωB97M-V electronic energy": 86.1, "spin–orbit shift": 0.0, "PBE0-D3(BJ) zero-point energy": -4.8, "heating to 298 K": -0.4}, "PBE0-D3(BJ)_entropy_at_298_K_J_per_mol_K": 184, "ωB97M-V_Gibbs_energy_at_1_bar_kJ_per_mol": {"298 K": 26, "500 K": -12, "700 K": -50}, "D3(BJ)_dispersion's_part_of_PBE0's_value_kJ_per_mol": 25.1}, "ceilings_on_the_rate": {"method": "A rough ceiling, as no path was searched: the equilibrium constant, times the rate at which the two products would rejoin if every collision of hard spheres 5 Å across did so, and at most kT/h. A barrier to rejoining, a change of spin or the need to line up makes the real rate lower, perhaps by powers of ten. It's the forward rate alone, in the high-pressure limit, so a small molecule at a reactor's pressure can be far slower, and a surface far faster. The rates aren't checked against measurements, and an error of 10 kJ/mol changes one 8-fold at 300 °C. The methods share their entropies, whose error can be tenfold too, and isn't in the spread.", "200 °C": {"log10_of_the_rate_per_s": {"ωB97M-V": 10.1, "PBE0-D3(BJ)": 10.6, "r²SCAN-D4": 10.5, "ωB97M(2)": 10.8, "CCSD(T)": 10.3}, "spread_across_methods_in_powers_of_ten": 0.6, "in_ωB97M-V": {"set_by": "the products' parting", "ΔH_kJ_per_mol": 78, "log10_of_the_prefactor_of_exp(−ΔH/RT)_per_s": 18.8}}, "300 °C": {"log10_of_the_rate_per_s": {"ωB97M-V": 11.7, "PBE0-D3(BJ)": 12.0, "r²SCAN-D4": 11.9, "ωB97M(2)": 12.2, "CCSD(T)": 11.8}, "spread_across_methods_in_powers_of_ten": 0.5, "in_ωB97M-V": {"set_by": "the products' parting", "ΔH_kJ_per_mol": 77, "log10_of_the_prefactor_of_exp(−ΔH/RT)_per_s": 18.6}}, "400 °C": {"log10_of_the_rate_per_s": {"ωB97M-V": 12.7, "PBE0-D3(BJ)": 13.0, "r²SCAN-D4": 12.9, "ωB97M(2)": 13.1, "CCSD(T)": 12.9}, "spread_across_methods_in_powers_of_ten": 0.4, "at the cap that kT/h sets": ["ωB97M(2)"], "in_ωB97M-V": {"set_by": "the products' parting", "ΔH_kJ_per_mol": 75, "log10_of_the_prefactor_of_exp(−ΔH/RT)_per_s": 18.5}}}, "species": [{"species": "[GaMe2(OAc)]2", "name": "(acetato)dimethylgallium dimer", "formula": "C8H18Ga2O4", "spin": "singlet", "starts_relaxed": {"by the learned potential": 80, "by DFT, until clearly higher": 4}, "in_PBE0-D3(BJ)": {"bonds_to_the_centre": [{"ligand": "Me", "count": 4, "distances_Å": {"Ga–C": 1.954}, "bond_order": 0.86, "relaxed_force_constant_N_per_m": 236, "ligand's_intrinsic_charge_e": -0.31}, {"ligand": "OAc", "count": 2, "binds": "bridging", "distances_Å": {"Ga–O": [1.97, 1.972]}, "sum_of_those_bonds'_orders": 0.92, "ligand's_intrinsic_charge_e": -0.38}], "angles_degrees": {"C–Ga–C": [133], "C–Ga–O": [103, 105, 106, 108], "O–Ga–O": [97]}, "distance_between_the_centres_Å": 4.315, "bond_order_between_the_centres": 0.0, "centre's_charge_e": {"intrinsic": 1.0, "Bader": 1.57}, "dipole_moment_D": 0.01, "highest_filled_level_eV": -7.43, "orbital_gap_eV": 6.98, "zero_point_energy_kJ_per_mol": 653.2, "entropy_at_298_K_J_per_mol_K": 654, "strongest_harmonic_infrared_bands_[cm⁻¹,km/mol]": [[347, 117], [769, 133], [1448, 147], [1502, 600], [1663, 1372]], "atoms_Å": "Ga 0.000 0.000 0.000; C -0.076 -0.033 -1.952; H -0.232 -1.056 -2.301; H -0.897 0.575 -2.337; H 0.861 0.328 -2.379; C -1.355 -0.254 1.373; H -2.182 0.446 1.243; H -0.919 -0.091 2.359; H -1.760 -1.267 1.341; O 3.105 -0.099 -0.369; C 2.663 -1.035 0.350; C 3.635 -1.987 0.977; O 1.440 -1.222 0.568; H 4.188 -1.448 1.750; H 3.127 -2.836 1.424; H 4.358 -2.317 0.230; Ga 4.014 1.579 0.120; C 4.087 1.610 2.073; H 4.243 2.632 2.424; H 4.906 1.001 2.458; H 3.148 1.250 2.496; C 5.372 1.833 -1.250; H 6.202 1.138 -1.114; H 4.941 1.664 -2.237; H 5.771 2.849 -1.220; O 0.910 1.678 0.486; C 1.352 2.613 -0.235; C 0.380 3.562 -0.866; O 2.576 2.801 -0.451; H -0.161 3.022 -1.647; H 0.889 4.415 -1.306; H -0.351 3.884 -0.126"}}, {"species": "GaMe2(OAc)", "name": "(acetato)dimethylgallium", "formula": "C4H9GaO2", "spin": "singlet", "starts_relaxed": {"by the learned potential": 24, "by DFT, until clearly higher": 1}, "in_PBE0-D3(BJ)": {"bonds_to_the_centre": [{"ligand": "Me", "count": 2, "distances_Å": {"Ga–C": 1.944}, "bond_order": 0.88, "relaxed_force_constant_N_per_m": 245, "ligand's_intrinsic_charge_e": -0.29}, {"ligand": "OAc", "count": 1, "binds": "by 2 of its 2 possible donor atoms", "distances_Å": {"Ga–O": [2.033, 2.034]}, "sum_of_those_bonds'_orders": 0.8, "ligand's_intrinsic_charge_e": -0.46}], "angles_degrees": {"C–Ga–C": [133], "C–Ga–O": [109, 110], "O–Ga–O": [65]}, "centre's_charge_e": {"intrinsic": 1.05, "Bader": 1.51}, "dipole_moment_D": 0.63, "highest_filled_level_eV": -7.8, "orbital_gap_eV": 7.51, "zero_point_energy_kJ_per_mol": 324.2, "entropy_at_298_K_J_per_mol_K": 419, "strongest_harmonic_infrared_bands_[cm⁻¹,km/mol]": [[717, 127], [780, 52], [1451, 54], [1534, 294], [1598, 232]], "atoms_Å": "Ga 0.000 0.000 0.000; C 1.125 -0.128 -1.580; H 2.168 0.063 -1.325; H 0.812 0.598 -2.331; H 1.064 -1.127 -2.016; C -0.052 -0.973 1.683; H 0.902 -0.891 2.205; H -0.836 -0.577 2.328; H -0.249 -2.032 1.508; O -0.502 1.946 0.319; C -1.648 1.696 -0.155; C -2.697 2.753 -0.225; O -1.889 0.517 -0.548; H -2.244 3.741 -0.240; H -3.324 2.672 0.666; H -3.331 2.598 -1.095"}}], "notes_on_the_results": {"remarks": ["The dimer is bridged by 2 OAc."]}, "run_times": ["search over shapes, conformers and spins, with the learned potential OrbMol-v2, 2 runs (16 to 32 atoms): 110 to 1,171 s each on 4 vCPUs (AMD EPYC).", "PBE0-D3(BJ) relaxations and vibrations, in the DFT code (32 atoms): 1,184 s on 16 vCPUs (AMD EPYC).", "single points in four functionals, with PBE0's charges and bond orders, in the DFT code (32 atoms): 206 s on 16 vCPUs (AMD EPYC).", "PBE0-D3(BJ) relaxations and vibrations, in the DFT code (16 atoms): 145 s on 8 vCPUs (AMD EPYC).", "single points in four functionals, with PBE0's charges and bond orders, in the DFT code (16 atoms): 87 s on 8 vCPUs (AMD EPYC).", "CCSD(T) in a triple-zeta basis, and MP2 in a quadruple-zeta one, in the DFT code (32 atoms): 60 s on one H200.", "CCSD(T) in a triple-zeta basis, and MP2 in a quadruple-zeta one, in the DFT code (16 atoms): 214 s on 16 vCPUs (AMD EPYC)."]}